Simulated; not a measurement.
{"formula": "FeCo7", "space_group": "P4/mmm", "property": "magnetic moments under pressure", "method": {"name": "r²SCAN, from cells of slightly less and more volume with the shape and atoms relaxed, at 0 K", "program": "dft", "known_error": "In our tests of r²SCAN on three strongly magnetic metals, the net moment's fall with pressure was within 12% of the measured one in two of them, but three times too small in YFe₂, and in 29 crystals whose d ln m/d ln V was 1 or more, another meta-GGA found no magnetic order in half, and typically differed by a factor of two in the rest."}, "notes": ["The remaining notes are on the crystal's structure and ground state.", "r²SCAN puts the magnetic metals Cr, Fe and Co too low in energy beside many of their compounds, so one that has been made can seem unstable, most of all where that element is among its competing phases.", "r²SCAN can give a metal moments that are too large, or that the real one lacks, and can choose the wrong order."], "structure": {"cell": {"a": 3.517, "c": 7.081}, "sites": [["Fe", "1a", 0, 0, 0], ["Co", "1b", 0, 0, 0.5], ["Co", "1c", 0.5, 0.5, 0], ["Co", "1d", 0.5, 0.5, 0.5], ["Co", "4i", 0, 0.5, 0.2549]], "relaxed_in": "r²SCAN", "starting_structure": "a calculated one from the Alexandria database"}, "values": {"log_moment_slope_with_log_volume": 0.42, "hydrostatic_bulk_modulus_GPa": 208}, "ground_state": {"method": "r²SCAN", "program": "dft", "energy_above_hull_meV_per_atom": 48, "magnetic_order": "ferromagnetic"}, "notes_on_the_results": {"notes": ["With 2% less and more volume (steps of 0.02 in ln V), and the shape and atoms relaxed, in the same magnetic order, the pressure changes by +4.41 and −3.90 GPa, which is a bulk modulus of 208 GPa. Each 1% of volume changes a by 0.31% and c by 0.37%.", "The integral of the spin density's size, which is 2.20 μB per atom, changes by −0.76% when squeezed and by +0.90% when stretched, so d ln m/d ln V is 0.42. The net moment changes by −0.090 and +0.122 μB per formula unit."]}, "run_times": {"this_property": ["r²SCAN relaxation in a fixed cell, 5 runs (8 atoms, 980 k-points, spin-polarised): from 12 s (2 steps) to 44 s (3 steps) on 16 vCPUs, summing to 1.8 min."]}}